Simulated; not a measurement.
{"series": "Knocking atoms off a monolayer of MoS₂, then modified (S replaced by Cl: 12 in the cell, or 8.6 per nm²), along the normal", "what_changes": "the kicked atoms", "about": "These values are gathered from the members' own records, and the series may have further members that aren't given here. A pair of members is compared in the methods that have both. The methods disagree on it if two put it in opposite orders, each by more than any stated margin, and it's otherwise too close to tell if one is within that margin. Signs are counted likewise. A percentage is null where the mean size is within the margin. Agreement between methods doesn't show that they're right.", "quantities": [{"quantity": "the least kick that takes it off, in eV", "methods_and_checks": ["Molecular dynamics in r²SCAN in VASP, on few k-points, with each threshold found to within 3%. Where surfaces are compared, each has one site, chosen for its few bonds to the host, and beside a foreign atom if any is. It needn't be the easiest site. A group's atoms all get the same velocity, and the threshold for a recoil of just one of them could be quite different. A sample was searched again in other functionals. Three thresholds in r²SCAN were checked against electron-beam damage. A threshold's largest part is the energy to free an atom, which was checked by 24 elements' cohesive energies, without zero-point or spin–orbit terms. In r²SCAN those are a mean of 0.36 eV (6%) off, and the differences between elements 0.51 eV (25%), of which 94% have the right sign. The three thresholds meet the marks that were set beforehand, and those differences miss theirs, of 20%. Neither check has a surface of this sort, so it's unchecked."], "members": [{"member": "MoCl from atom 29, with 7 bonds to Cl, Mo and S", "note": "MoCl₂ leaves. It probably has to squeeze past another atom.", "r²SCAN": 12.5, "PBEsol": 14.4, "RPBE": 11.3}, {"member": "MoCl₃ from atom 29, with 9 bonds to Mo and S", "note": "MoCl₂ leaves. Its own record lists doubts.", "r²SCAN": 12.5}]}, {"quantity": "the frozen removal energy, in eV", "methods_and_checks": ["In VASP, on few k-points. The energy to take the kicked atoms far away with every atom frozen, theirs and the slab's, as single points on the r²SCAN structure. The slab and the free atoms are each neutral, and each the lowest that a few starting spins led to. The other methods start from r²SCAN's electronic states, and only rVV10 has long-range dispersion. Nothing relaxes, so it's more than a desorption energy. It can't be measured."], "members": [{"member": "MoCl from atom 29, with 7 bonds to Cl, Mo and S", "r²SCAN": 8.96, "r²SCAN+rVV10": 9.47, "PBEsol": 10.57, "RPBE": 7.8, "HSE06": 8.46}, {"member": "MoCl₃ from atom 29, with 9 bonds to Mo and S", "note": "Its own record lists doubts.", "r²SCAN": 11.11, "r²SCAN+rVV10": 11.95, "PBEsol": 12.42, "RPBE": 8.74, "HSE06": 10.65}], "agreement": {"margin": 0.1, "all methods": {"on_each_member's_sign": {"agree": 2, "disagree": 0}, "on_each_pair's_order": {"agree": 1, "disagree": 0}}, "r²SCAN+rVV10 against r²SCAN": {"on_each_member's_sign": {"agree": 2, "disagree": 0}, "on_each_pair's_order": {"agree": 1, "disagree": 0}, "mean_difference": 0.675, "mean_absolute_difference_as_percent_of_the_mean_size": 6.7, "mean_absolute_difference_in_changes_between_members_as_percent_of_their_mean_size": 15.3}, "PBEsol against r²SCAN": {"on_each_member's_sign": {"agree": 2, "disagree": 0}, "on_each_pair's_order": {"agree": 1, "disagree": 0}, "mean_difference": 1.46, "mean_absolute_difference_as_percent_of_the_mean_size": 14.5, "mean_absolute_difference_in_changes_between_members_as_percent_of_their_mean_size": 14.0}, "RPBE against r²SCAN": {"on_each_member's_sign": {"agree": 2, "disagree": 0}, "on_each_pair's_order": {"agree": 1, "disagree": 0}, "mean_difference": -1.77, "mean_absolute_difference_as_percent_of_the_mean_size": 17.6, "mean_absolute_difference_in_changes_between_members_as_percent_of_their_mean_size": 56.3}, "HSE06 against r²SCAN": {"on_each_member's_sign": {"agree": 2, "disagree": 0}, "on_each_pair's_order": {"agree": 1, "disagree": 0}, "mean_difference": -0.48, "mean_absolute_difference_as_percent_of_the_mean_size": 4.8, "mean_absolute_difference_in_changes_between_members_as_percent_of_their_mean_size": 1.9}}}]}